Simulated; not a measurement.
{"formula": "CaSnSe2F", "space_group": "P4/nmm", "property": "plasma frequency and Fermi velocity", "method": {"name": "r²SCAN+rVV10", "program": "The DFT code and BoltzTraP2 26.3.1", "known_error": "In our tests on 28 metals, its plasma frequencies missed the measured ones by 13% in the median and were mostly too high, most of all in the magnets Fe and FeSn, at 1.7 and 2.6 times the measured."}, "notes": ["BoltzTraP2 interpolated the bands from 255 irreducible k-points. The sums over the Fermi surface are at 300 K, without spin–orbit coupling. The plasma frequency is Drude's, unscreened. All electrons are taken to have one mean free path λ, which isn't calculated. Correlations that make electrons heavier are left out."], "caution": "Some of these results are doubtful; see the notes after them.", "structure": {"origin_choice": 2, "cell": {"a": 3.875, "c": 14.801}, "sites": [["Ca", "2c", 0.25, 0.25, 0.0891], ["Sn", "2c", 0.25, 0.25, 0.6499], ["Se", "2c", 0.25, 0.25, 0.3962], ["Se", "2c", 0.25, 0.25, 0.8206], ["F", "2a", 0.75, 0.25, 0]], "relaxed_in": "r²SCAN+rVV10", "starting_structure": "a calculated one from the Alexandria database"}, "values": {"plasma_frequency_eV": 4.14, "rms_fermi_velocity_1e5_m_per_s": 10.9, "resistivity_times_mean_free_path_1e-16_ohm_m2": 31.5, "lowest_plasma_frequency_eV": 0.13, "highest_plasma_frequency_eV": 5.07, "resistivity_times_mean_free_path_along_best_axis_1e-16_ohm_m2": 21.0, "resistivity_times_mean_free_path_along_worst_axis_1e-16_ohm_m2": null}, "ground_state": {"method": "r²SCAN+rVV10", "program": "dft", "energy_above_hull_meV_per_atom": 37, "magnetic_order": "none"}, "notes_on_the_results": {"notes": ["The plasma frequency is 5.07 eV in the ab plane and 0.13 along c, with a root mean square of 4.14. On their own k-mesh, these sums have 0.12 states per eV and atom at the Fermi level.", "The resistivity times λ is 21.0 × 10⁻¹⁶ Ω m² in the ab plane and 33000 along c, with a harmonic mean of 31.5. A product of over 999 isn't given as a value, since it is only rough, and the k-mesh's noise can make it far too low.", "A plasma frequency under 0.2 eV may be mostly the k-mesh's noise."]}, "run_times": {"this_property": ["r²SCAN+rVV10 single point with band energies, 5 runs (10 atoms, 196 k-points): from 9 s (bands at 45 k-points) to 18 s (bands at 255 k-points) on 16 vCPUs (AMD EPYC), summing to 71 s.", "BoltzTraP2, band interpolation and Boltzmann transport, 3 runs (10 atoms, 2 bands): from 4 s (45 irreducible k-points) to 5 s (255 irreducible k-points) on 4 vCPUs (AMD EPYC), summing to 13 s.", "Together these used 20 vCPU-minutes."]}}